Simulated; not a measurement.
{"material": "amorphous SiO₂/largely crystalline HfO₂ with an oxide layer of 50% Nb and 50% Tm, at 10.9×10¹⁴ cations/cm²", "family": "thinner and thicker dipole layers between amorphous silica and largely crystalline hafnia", "design": {"dopant": "Nb", "codopant": "Tm", "share": 50, "cations": 12}, "added_cations_1e14_per_cm2": {"Nb": 5.44, "Tm": 5.44}, "method": "Learned potentials made this structure. NEP89 quenched the two films, and PET-MAD relaxed them, and then, with every mass set to 25 u, melted the middle of the stack at 5000 K, held it at 3200 K for 4.5 ps, cooled it to 1400 K in 9 ps and then to 100 K, and relaxed it. r²SCAN in our DFT code at 500 eV (PAW, Γ point, dipole correction) then relaxed it for up to 12 steps, towards 0.12 eV/Å. Atoms tagged 0 stayed where the potentials put them, and those tagged 2 moved as one body. The undoped stacks' and crystalline oxides' values were calculated beforehand in our DFT code, with the same PAW files. A threshold shift is the vacuum step of a blank, which is the same stack with a layer of HfO₂, less this stack's. The learned potential is poor for open 4f shells, so it melted Lu in place of Tm, and only the DFT relaxation tells the two apart. There Tm is trivalent, with its 4f electrons held in the core, so their levels are left out of the gap. The blank's layer has as many cations as this one. What HSE06 adds to the blank is taken from a blank with eight. No cell was tested for whether bonds still join the silica to the hafnia.", "check_against_measurements": "At this dose the method failed its check. With La, Al and Y, mean shifts from the blank were 0.37 V off, where predicting no shift gives 0.29, though the three came out in the measured order. From the stack with no layer, which wasn't the check's zero, they were 0.20 V off. The measured values were interpolated or scaled from other doses, and the other elements and quantities are unchecked at this one. No measured shift was compared for Nb. No measured shift was compared for Tm.", "limits": "There is no silicon channel, gate metal or fixed charge, and the layer was put at the interface by hand. The potentials have no explicit long-range electrostatics. PET-MAD's energies favour large dipoles more than r²SCAN's do, so it probably exaggerates differences between layers. The slab's free faces can set its gap. The melt's height is fixed by an assumed volume for each oxide, which the added thickness mostly repeats.", "note": "This is one small glass. Its step scatters from glass to glass by 0.6 to 1.2 V, depending on the layer, so only the mean of many is a prediction. A state's shares are as our DFT code divides it among the atoms, and another division would give other shares.", "caution": "Some of these results are doubtful; see the notes after them.", "zero_of_the_shifts": "The blank only adds HfO₂ to HfO₂, which should shift nothing, yet its vacuum step lies 0.41 ± 0.05 V from that of the stack with no layer, for an unknown cause. So the zero of these shifts is unsure by about that much, and those from the blank were mostly more negative than the measured ones. This layer's mean shift is negative from the blank and positive from the stack with no layer, so the calculation doesn't show which way it moves a threshold.", "threshold_shift_of_all_cells_V": {"mean": -0.107, "standard_error": 0.078, "cells": 128, "mean_from_the_stack_with_no_layer": 0.303}, "r2SCAN": {"vacuum_step_hafnia_less_silica_eV": -1.288, "slab_gap_eV": 3.123, "highest_filled_state_shares": {"Si": 0.03, "O": 0.95, "Hf": 0.0, "Nb": 0.0, "Tm": 0.01}, "lowest_empty_state_shares": {"Si": 0.0, "O": 0.33, "Hf": 0.04, "Nb": 0.62, "Tm": 0.0}, "threshold_shift_V": -0.857, "largest_force_left_eV_per_angstrom": 0.099, "dopants": {"Nb": {"effective_coordination_number": 4.33, "oxygen_bond_angstrom": 1.906, "share_of_its_oxygens_on_Si": 0.04, "share_of_its_oxygens_on_Hf": 0.62}, "Tm": {"effective_coordination_number": 5.09, "oxygen_bond_angstrom": 2.18, "share_of_its_oxygens_on_Si": 0.46, "share_of_its_oxygens_on_Hf": 0.33}}, "Si_O_Si_bridges": 40, "oxygens_on_one_Si": 16, "O_O_bonds": 0}, "structure_from_the_learned_potentials": {"cell_angstrom": [10.5, 10.5, 31.0], "elements": "Si O O Si O O Si O O O O O O O O O O O Si Si O Si O O O O Si Si O O Si O O Si Si O Si O Si Si O O O O Si Si O O O O O O O Si Si O O O Si Si Si O O Si O O O Si O O O Si O Hf Hf O Hf O O O Hf O O Hf O O O O O O Hf Hf Hf O O O O Hf O Hf Hf O O Hf Hf O O Hf O Hf Hf O Hf O Hf O Hf O O O O O Hf O O Hf O O O Hf O O O O O O O O O O O Hf O Hf O O O O O O O Nb O O O O O Nb Tm O O Tm Nb O Nb Nb O O O O O Tm O O Tm Nb O O Tm Tm", "tags": "110110010111001001101111011001000100010100000111100100100011011010001010111222122112212221121211222211121221122221121111221122121121211221221112111111111111111111111111111111111111", "positions_angstrom": [[3.891, 9.811, 11.672], [3.198, 6.563, 9.927], [6.627, 9.704, 5.484], [9.881, 10.184, 11.978], [8.124, 6.772, 12.06], [6.718, 4.893, 7.678], [4.509, 2.993, 8.391], [5.89, 2.909, 9.237], [7.6, 8.615, 7.776], [3.154, 8.549, 12.364], [2.964, 6.725, 14.796], [7.093, 9.838, 10.037], [5.556, 5.339, 5.341], [1.045, 4.351, 6.002], [3.992, 9.839, 10.017], [8.348, 3.036, 8.341], [1.243, 9.675, 5.615], [7.386, 4.757, 10.309], [1.74, 6.291, 10.629], [0.204, 8.68, 6.392], [5.5, 9.958, 12.182], [6.971, 10.378, 11.562], [6.938, 1.494, 11.834], [1.038, 7.75, 10.461], [4.457, 6.346, 7.46], [10.068, 1.216, 12.436], [0.354, 2.095, 18.601], [7.862, 9.688, 6.561], [9.864, 2.401, 6.304], [0.7, 5.26, 9.958], [4.021, 10.445, 8.501], [7.293, 3.114, 5.893], [2.915, 6.08, 5.368], [0.617, 3.62, 9.868], [3.371, 5.82, 8.523], [4.822, 3.277, 6.812], [7.117, 3.914, 8.922], [10.304, 10.02, 10.411], [1.555, 5.878, 6.257], [6.907, 6.153, 11.119], [3.652, 4.265, 8.941], [3.831, 10.454, 5.38], [1.917, 5.953, 7.838], [3.85, 1.557, 8.59], [6.113, 4.17, 6.339], [2.24, 3.828, 12.218], [6.6, 7.247, 9.939], [0.522, 9.51, 12.904], [0.094, 6.803, 13.103], [1.891, 1.73, 6.233], [5.171, 9.845, 7.519], [1.881, 3.148, 10.793], [8.015, 0.734, 7.05], [0.844, 2.901, 6.738], [9.099, 6.277, 13.257], [9.223, 9.119, 5.883], [2.683, 10.059, 7.665], [0.941, 3.118, 8.351], [10.486, 8.63, 9.58], [7.554, 8.414, 9.364], [2.395, 0.167, 6.178], [2.179, 5.542, 12.064], [8.32, 9.773, 12.281], [8.362, 2.306, 6.87], [3.261, 0.695, 12.282], [4.749, 7.971, 5.462], [0.517, 7.113, 6.0], [4.431, 6.442, 5.846], [9.052, 7.91, 9.709], [0.293, 8.938, 7.999], [9.756, 3.172, 10.527], [5.069, 9.499, 5.92], [6.797, 8.667, 17.948], [6.002, 8.992, 21.359], [8.433, 8.143, 19.156], [3.742, 9.097, 23.84], [4.859, 7.349, 24.128], [6.224, 0.346, 25.601], [2.102, 3.706, 21.163], [3.74, 5.602, 23.84], [4.857, 0.348, 24.126], [8.246, 2.614, 14.509], [8.755, 4.672, 13.287], [7.522, 9.091, 25.229], [3.742, 2.1, 23.838], [2.693, 4.635, 18.111], [8.992, 5.595, 23.84], [6.268, 2.092, 23.642], [8.667, 0.342, 25.651], [6.021, 3.657, 13.952], [6.108, 5.614, 21.342], [2.274, 9.096, 25.233], [0.736, 5.455, 21.496], [3.418, 3.849, 25.652], [2.4, 6.025, 20.374], [10.069, 2.336, 20.0], [8.666, 3.84, 25.65], [4.856, 3.85, 24.126], [8.671, 7.343, 25.657], [7.519, 2.091, 25.227], [9.885, 6.823, 16.47], [10.372, 0.732, 17.895], [4.846, 9.661, 19.822], [2.271, 2.098, 25.228], [1.651, 7.984, 13.673], [0.975, 3.848, 25.602], [8.993, 9.091, 23.84], [8.74, 4.453, 18.911], [7.863, 3.963, 16.726], [10.111, 7.343, 24.132], [10.107, 3.843, 24.127], [1.022, 9.086, 23.649], [7.522, 5.592, 25.229], [10.227, 0.345, 22.048], [0.767, 9.233, 21.4], [3.423, 7.35, 25.659], [0.776, 2.062, 21.566], [5.125, 3.874, 22.03], [2.414, 10.073, 17.525], [5.305, 0.369, 22.023], [6.27, 9.089, 23.645], [6.23, 7.343, 25.602], [3.187, 0.309, 19.339], [2.053, 0.497, 21.03], [6.225, 3.846, 25.6], [2.271, 5.598, 25.232], [5.01, 7.321, 21.957], [1.018, 2.092, 23.644], [7.38, 4.319, 20.377], [0.59, 9.826, 16.553], [6.269, 5.593, 23.644], [6.76, 1.631, 19.66], [1.019, 5.592, 23.646], [10.249, 3.813, 22.111], [10.05, 8.877, 19.962], [3.417, 0.349, 25.651], [8.991, 2.09, 23.836], [3.849, 6.971, 17.566], [0.98, 7.342, 25.607], [0.976, 0.348, 25.602], [1.966, 2.102, 18.839], [5.862, 2.144, 21.344], [0.163, 7.33, 22.015], [10.107, 0.342, 24.127], [2.294, 9.839, 14.964], [7.459, 9.736, 20.116], [3.82, 3.597, 12.531], [4.793, 5.129, 19.824], [0.527, 8.098, 15.403], [7.211, 7.231, 20.626], [3.374, 4.196, 15.405], [6.482, 0.125, 18.528], [6.048, 5.784, 15.316], [5.659, 5.926, 12.058], [5.014, 9.018, 15.623], [7.498, 0.716, 17.159], [9.501, 8.651, 17.307], [2.542, 7.2, 18.936], [1.394, 1.063, 13.6], [4.712, 0.571, 17.722], [4.276, 1.261, 14.905], [8.698, 2.788, 12.226], [3.874, 10.37, 15.992], [0.686, 5.296, 15.952], [3.344, 3.964, 19.732], [7.484, 4.378, 14.92], [10.116, 3.273, 17.728], [8.498, 6.286, 18.001], [0.051, 0.768, 15.328], [1.365, 3.175, 13.38], [1.106, 7.037, 17.878], [4.558, 5.32, 13.685], [8.621, 6.449, 14.883], [2.334, 8.792, 19.905], [5.734, 7.368, 16.662], [2.501, 5.465, 16.236], [10.107, 5.384, 19.886], [4.211, 2.221, 20.051], [5.02, 1.922, 13.008], [8.998, 1.934, 16.328]]}, "structure_after_r2SCAN": {"cell_angstrom": [10.5, 10.5, 31.0], "elements": "Si O O Si O O Si O O O O O O O O O O O Si Si O Si O O O O Si Si O O Si O O Si Si O Si O Si Si O O O O Si Si O O O O O O O Si Si O O O Si Si Si O O Si O O O Si O O O Si O Hf Hf O Hf O O O Hf O O Hf O O O O O O Hf Hf Hf O O O O Hf O Hf Hf O O Hf Hf O O Hf O Hf Hf O Hf O Hf O Hf O O O O O Hf O O Hf O O O Hf O O O O O O O O O O O Hf O Hf O O O O O O O Nb O O O O O Nb Tm O O Tm Nb O Nb Nb O O O O O Tm O O Tm Nb O O Tm Tm", "tags": "110110010111001001101111011001000100010100000111100100100011011010001010111222122112212221121211222211121221122221121111221122121121211221221112111111111111111111111111111111111111", "positions_angstrom": [[4.007, 9.789, 11.636], [3.231, 6.577, 9.918], [6.627, 9.704, 5.484], [9.972, 10.191, 11.956], [8.176, 6.777, 12.025], [6.718, 4.893, 7.678], [4.509, 2.993, 8.391], [5.884, 2.924, 9.254], [7.6, 8.615, 7.776], [3.275, 8.521, 12.3], [3.108, 6.724, 14.693], [7.202, 9.837, 10.02], [5.556, 5.339, 5.341], [1.045, 4.351, 6.002], [4.063, 9.816, 9.992], [8.348, 3.036, 8.341], [1.243, 9.675, 5.615], [7.434, 4.759, 10.294], [1.782, 6.308, 10.627], [0.204, 8.68, 6.392], [5.61, 9.918, 12.152], [7.079, 10.348, 11.545], [7.035, 1.463, 11.767], [1.089, 7.767, 10.451], [4.457, 6.346, 7.46], [10.161, 1.227, 12.384], [0.567, 2.101, 18.478], [7.862, 9.688, 6.561], [9.864, 2.401, 6.304], [0.744, 5.275, 9.964], [4.021, 10.445, 8.501], [7.293, 3.114, 5.893], [2.915, 6.08, 5.368], [0.659, 3.638, 9.859], [3.371, 5.82, 8.523], [4.822, 3.277, 6.812], [7.117, 3.914, 8.922], [10.336, 10.02, 10.379], [1.555, 5.878, 6.257], [6.969, 6.164, 11.075], [3.652, 4.265, 8.941], [3.831, 10.454, 5.38], [1.917, 5.953, 7.838], [3.85, 1.557, 8.59], [6.113, 4.17, 6.339], [2.305, 3.848, 12.193], [6.64, 7.251, 9.907], [0.647, 9.524, 12.844], [0.174, 6.83, 13.012], [1.891, 1.73, 6.233], [5.171, 9.845, 7.519], [1.921, 3.158, 10.78], [8.015, 0.734, 7.05], [0.844, 2.901, 6.738], [9.182, 6.32, 13.206], [9.223, 9.119, 5.883], [2.683, 10.059, 7.665], [0.941, 3.118, 8.351], [10.518, 8.622, 9.571], [7.61, 8.404, 9.351], [2.395, 0.167, 6.178], [2.244, 5.557, 12.054], [8.419, 9.761, 12.291], [8.362, 2.306, 6.87], [3.38, 0.679, 12.221], [4.749, 7.971, 5.462], [0.517, 7.113, 6.0], [4.431, 6.442, 5.846], [9.099, 7.875, 9.694], [0.293, 8.938, 7.999], [9.793, 3.205, 10.5], [5.069, 9.499, 5.92], [7.038, 8.671, 17.829], [6.264, 8.999, 21.194], [8.691, 8.159, 19.048], [4.013, 9.098, 23.661], [5.131, 7.35, 23.95], [6.496, 0.347, 25.423], [2.379, 3.718, 21.041], [4.012, 5.604, 23.662], [5.128, 0.349, 23.948], [8.354, 2.598, 14.424], [8.887, 4.706, 13.261], [7.794, 9.093, 25.051], [4.013, 2.101, 23.66], [2.913, 4.675, 18.032], [9.264, 5.596, 23.662], [6.54, 2.093, 23.464], [8.938, 0.343, 25.473], [6.17, 3.649, 13.794], [6.363, 5.628, 21.192], [2.546, 9.097, 25.055], [0.979, 5.463, 21.328], [3.689, 3.851, 25.474], [2.658, 6.051, 20.27], [10.278, 2.341, 19.871], [8.938, 3.842, 25.472], [5.128, 3.852, 23.948], [8.943, 7.345, 25.479], [7.791, 2.092, 25.049], [10.068, 6.826, 16.368], [10.587, 0.733, 17.785], [5.096, 9.652, 19.656], [2.543, 2.099, 25.05], [1.771, 7.971, 13.581], [1.247, 3.85, 25.424], [9.265, 9.093, 23.661], [8.975, 4.442, 18.785], [8.048, 3.979, 16.625], [10.382, 7.345, 23.953], [10.378, 3.844, 23.949], [1.294, 9.088, 23.471], [7.793, 5.594, 25.051], [10.505, 0.35, 21.876], [1.05, 9.234, 21.249], [3.695, 7.352, 25.481], [1.047, 2.064, 21.39], [5.363, 3.876, 21.845], [2.644, 10.085, 17.403], [5.587, 0.387, 21.839], [6.542, 9.091, 23.467], [6.501, 7.345, 25.424], [3.441, 0.319, 19.202], [2.348, 0.497, 20.912], [6.497, 3.848, 25.422], [2.543, 5.6, 25.054], [5.26, 7.33, 21.783], [1.29, 2.093, 23.466], [7.631, 4.299, 20.264], [0.804, 9.823, 16.461], [6.541, 5.595, 23.466], [7.022, 1.633, 19.463], [1.291, 5.593, 23.468], [10.512, 3.81, 21.939], [10.316, 8.898, 19.836], [3.689, 0.351, 25.473], [9.263, 2.092, 23.658], [4.096, 6.968, 17.387], [1.252, 7.344, 25.429], [1.247, 0.349, 25.424], [2.176, 2.109, 18.745], [6.146, 2.162, 21.154], [0.41, 7.332, 21.851], [10.379, 0.344, 23.949], [2.471, 9.835, 14.863], [7.713, 9.753, 19.961], [3.887, 3.602, 12.471], [5.05, 5.187, 19.66], [0.7, 8.1, 15.309], [7.485, 7.24, 20.516], [3.538, 4.21, 15.354], [6.705, 0.119, 18.355], [6.187, 5.737, 15.2], [5.713, 5.944, 11.993], [5.23, 9.024, 15.485], [7.695, 0.671, 16.951], [9.74, 8.645, 17.231], [2.833, 7.193, 18.805], [1.529, 1.063, 13.517], [4.933, 0.587, 17.571], [4.425, 1.284, 14.806], [8.751, 2.79, 12.197], [4.07, 10.363, 15.867], [0.847, 5.302, 15.861], [3.612, 3.986, 19.621], [7.606, 4.373, 14.833], [10.33, 3.271, 17.599], [8.698, 6.289, 17.894], [0.218, 0.735, 15.222], [1.448, 3.193, 13.362], [1.38, 7.032, 17.759], [4.651, 5.314, 13.618], [8.729, 6.532, 14.822], [2.593, 8.797, 19.751], [6.007, 7.38, 16.518], [2.664, 5.497, 16.159], [10.361, 5.389, 19.714], [4.479, 2.234, 19.879], [5.129, 1.934, 12.894], [9.207, 1.932, 16.206]]}, "notes_on_the_results": {"known_limit": "Where our DFT code holds a lanthanide's 4f shell in the core, it uses pslibrary's PAW files with an added f projector. That projector was set by agreement with VASP, so a repeat in VASP isn't wholly independent. "}, "run_times": ["melt and quench of 2 cells with the learned potential PET-MAD, 64 runs (180 atoms): 2,581 to 5,042 s each on 4 vCPUs (AMD EPYC, Intel Xeon).", "r²SCAN relaxation in our DFT code, 128 runs (180 atoms): 157 to 736 s each on 16 vCPUs (AMD EPYC, Intel Xeon).", "HSE06 single point in our DFT code, 4 runs (180 atoms): 952 to 1,019 s each on 16 vCPUs (AMD EPYC)."]}